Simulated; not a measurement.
{"formula": "CrPt6Zn", "space_group": "P4/mmm", "property": "magnetocrystalline anisotropy and orbital moments", "method": {"name": "r²SCAN with spin–orbit coupling, in the projected form, by second variation, summed by tetrahedra", "program": "dft", "known_error": "On 20 ferromagnetic metals in our tests, given their measured structures and orders, it had the measured easy direction for 16 and the anisotropy constant within a factor of two for 10, but another order can reverse its sign. r²SCAN has no unique form for spins that can tilt. On 60 random magnets with small cells, in the DFT code but with smearing, older PAW data and coarser k-meshes, the spin–orbit part in its multicollinear form, which we trust less, differed from the projected form's by a median of 21%, and had the other sign for 6. In the projected form, second variation came within 10% of self-consistent runs for 56 of the 58 of those that had both."}, "notes": ["With so heavy an element, second variation can be a third off a self-consistent result.", "The anisotropy is for 0 K, and includes the dipolar energy. We haven't tested the orbital moments against measurements.", "An element's sites are numbered as they come in the structure.", "The remaining notes are on the crystal's structure and ground state.", "r²SCAN can give a metal moments that are too large, or that the real one lacks, and can choose the wrong order."], "structure": {"cell": {"a": 3.898, "c": 7.779}, "sites": [["Cr", "1a", 0, 0, 0], ["Pt", "1c", 0.5, 0.5, 0], ["Pt", "1d", 0.5, 0.5, 0.5], ["Pt", "4i", 0, 0.5, 0.2486], ["Zn", "1b", 0, 0, 0.5]], "relaxed_in": "r²SCAN", "starting_structure": "a calculated one from the Open Quantum Materials Database"}, "values": {"anisotropy_constant_MJ_per_m3": -1.33, "anisotropy_energy_meV_per_magnetic_atom": -0.98, "easy_plane_at_right_angles_to": "c", "direction_is_clear_of_the_k_point_error": true, "orbital_moments_μB": {"spins along c": {"Cr": 0.091, "Pt1": -0.05, "Pt3": 0.03}, "spins along a": {"Cr": 0.124, "Pt1": -0.03, "Pt3": 0.031}}}, "ground_state": {"method": "r²SCAN", "program": "dft", "energy_above_hull_meV_per_atom": 0, "magnetic_order": "antiferromagnetic"}, "notes_on_the_results": {"notes": ["In the calculated order, spins are parallel out to 5.51 Å, and opposed in all of the Cr–Cr pairs at 7.78 Å and in none at 7.80 Å. The real crystal's pattern can be another.", "Spin–orbit coupling is added to the collinear state by second variation. In r²SCAN the spin moments within atomic spheres are Cr ±3.01, Pt1 ±0.04 μB.", "The spins lie in the plane at right angles to c. Along c they cost 0.98 meV per magnetic atom more, so K = −1.33 MJ/m³, to within about 0.23 from the k-points and how they are summed.", "In meV per magnetic atom, the energy along a less that along c is made of −0.81 from spin–orbit coupling in second variation with smearing, −0.12 from removing the smearing and −0.06 from the dipolar fields between the atoms (without a sample's shape). Half the change in each element's spin–orbit energy is Cr +0.39, Pt −0.55, Zn +0.03. That splits what two elements cause together equally between them, and would add up to the first part if second order were exact. Here the shares add up to −0.13, which is far from it, so they are at best a rough guide to which element causes the anisotropy.", "Orbital moments are means over a site's atoms, projected on orthogonalised (Löwdin) atomic orbitals, in second variation, and positive where parallel to the atom's spin.", "The dipolar part is summed over the spin density of the run without spin–orbit coupling. It leaves out each atom's field on itself, taking an atom to be all the points that lie nearest to it.", "In its projected form, r²SCAN sees the spin density only along the direction that is being tested, so a tilt of the spins away from that direction has no exchange field.", "By the DFT code's own check, second variation's spin–orbit part may be off even in sign, through terms of higher order in the coupling or too coarse a k-mesh.", "The finest k-mesh has 5,400 points. The directions' energies are summed on it by tetrahedra, which have no smearing but converge more slowly with the k-mesh. The density, the spin and orbital moments and the elements' shares have a Gaussian smearing of 0.1 eV. The PAW data and the cutoff, of 627 eV, are the defaults of the DFT code."]}, "run_times": {"this_property": ["r²SCAN single point (16 atoms, 200 k-points, spin-polarised): 30 s on 8 vCPUs (Intel Xeon).", "NumPy and SciPy, dipolar sum over the spin density: 7 s on 8 vCPUs (Intel Xeon).", "r²SCAN single point with force-theorem magnetic anisotropy, continued from the converged state, 2 runs (16 atoms, 200 k-points, spin-polarised): 5.3 min (1,600-point k-mesh for the non-self-consistent bands) and 13 min (5,400-point k-mesh for the non-self-consistent bands) on 8 vCPUs (Intel Xeon).", "Together these used 2.5 vCPU-hours."]}}